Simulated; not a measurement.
{"title": "SiH₃* + H* → SiH₂* + H₂(g), at two neighbouring atoms of a step's edge (C–SiH₃ and C–H) on otherwise H-covered 4H-SiC(0001) with bilayer steps", "sort": "elimination from an adsorbed fragment", "process": "epitaxy on 4H-SiC from the vapour, or its doping, pretreatment or contamination", "equation": "SiH₃* + H* → SiH₂* + H₂(g)", "surface": "H-covered 4H-SiC(0001) with bilayer steps: the face that ends in Si, with a strip of the top bilayer, four zigzag chains wide, that runs along ⟨11-20⟩ and repeats every eight. The slab is two atomic layers thinner between the strips. The site is at the edge that ends in atoms with one dangling bond each. At the other edge, a top atom of Si is bonded to the lower terrace, and one of C bears two H. The terraces are far narrower than an off-axis wafer's, and only one of the polytype's two sorts of bilayer is on top. Each dangling bond bears H, except at the reacting site. The site is two neighbouring atoms of a step's edge (C and C), of which the first bears SiH₃ and the second H. In the equation, * marks a group on the surface.", "series": [{"series": "elimination from an adsorbed fragment, as the face changes (reaction: SiH₃* + H* → SiH₂* + H₂(g); crystal: 4H-SiC; cover of the other sites: H)", "what_changes": "the face", "here": "(0001) with bilayer steps, at two neighbouring atoms of a step's edge (C–SiH₃ and C–H)"}, {"series": "elimination from an adsorbed fragment, as the reaction changes (crystal: 4H-SiC; face: (0001) with bilayer steps; cover of the other sites: H; site: two neighbouring atoms of a step's edge)", "what_changes": "the reaction", "here": "SiH₃* + H* → SiH₂* + H₂(g), at two neighbouring atoms of a step's edge (C–SiH₃ and C–H)"}, {"series": "elimination from an adsorbed fragment, as the site changes (reaction: SiH₃* + H* → SiH₂* + H₂(g); crystal: 4H-SiC; face: (0001) with bilayer steps; cover of the other sites: H)", "what_changes": "the site", "here": "at two neighbouring atoms of a step's edge (C–SiH₃ and C–H)"}], "method": {"slab": "The slab has 6 atomic layers, and was built at the bulk's r²SCAN+rVV10 lattice constants. Its lowest two layers are held, as is the underside's ending of H. The top's reconstruction and cover were chosen, and weren't tested against others. For this record DFT relaxed all but the 96 held atoms of the slab's 227 (Si₈₁C₈₀H₆₆), in a periodic cell of 12.30 by 21.30 Å at 90° (2.62 nm²) that is 22.5 Å high.", "dft": "Plane-wave PAW DFT in our DFT code, with a cutoff of 510 eV (around which the plane waves fade out), the single k-point (0.25, 0.25), Gaussian smearing of 0.02 eV and a dipole correction. Each gas is one molecule in a box, at the same cutoff. Structures were converged on r²SCAN+rVV10's own forces, to 0.03 eV/Å unless a doubt says otherwise, by our optimiser, in which a learned potential only chooses the next point. Each energy is then a single point with a search for lower electronic states, magnetic ones included. The values in HSE06-D3(BJ), rev-vdW-DF2, RPBE and ωB97M-V are such single points on r²SCAN+rVV10's structures, and not those methods' own minima or saddles. RPBE has no dispersion term, so can put a state that dispersion binds, as it does a large adsorbed molecule, far too high.", "search": "Paths were searched with the potential PET-MAD (PET-MAD-S 1.6, learned from r²SCAN without spin), with D3(BJ) added. From 6 choices of reacting atoms it relaxed 95 poses with the bonds half made, tried to climb from 3 of them to saddles, and drove the bonds from 10 other starts, and found 6 paths, repeats included. The choices were of these sorts: the group's H leaves with the other site's H; the group's H leaves with the other site's H, and its Si atom bonds to that site. 2 of the lowest paths were then tried in DFT. The record gives one that runs downhill from the gas if there is one, and otherwise the lowest, preferring those without side reactions. Each saddle has a negative curvature in DFT, and was followed down on both sides. A lower path, or another reaction altogether, may exist.", "zero_point_terms": "They are harmonic, from the vibrations of 14 atoms at and around the reacting bonds, with all the others held. Each is for r²SCAN+rVV10's own states, and needn't suit a method whose value is between others."}, "known_errors": ["This sort of step hasn't been checked against measurements. Where 17 of our saddles' energies from the gas were set against experiments, mostly for small molecules on silicon and metals, r²SCAN+rVV10 was off by 0.38 eV on average (70% of their mean size), and too low in 16. On the same structures the error was 0.30 eV (55%) in rev-vdW-DF2, 0.28 eV (51%) in RPBE.", "In 94 random steps of this kind, a second search with two to four times the tries found a path more than 0.1 eV lower, or one with no barrier, in 6, where barriers averaged 1.0 eV. Six slower ones hadn't ended, and neither search can find a mechanism that wasn't among its routes.", "On our structures, mostly of non-metals, VASP's single points repeated 133 of r²SCAN+rVV10's barriers to 0.008 eV on average (1% of their mean size), and 159 reaction energies to 0.012 eV (1%). A finer k-mesh moved such values by under 0.01 eV on average (under 1%), and by 0.17 eV at most.", "Energies are electronic ones, extrapolated to no smearing, with no zero-point, thermal or entropy terms and no spin–orbit coupling. They hold for this slab and coverage, and the slab's size wasn't varied for this case."], "reacting_bonds": {"site_and_mechanism": "the group's H leaves with the other site's H, and its Si atom bonds to that site", "bonds_to_form": ["H226–H223", "Si224–C31"], "bonds_to_break": ["Si224–H226", "C31–H223"]}, "outcome": "One saddle was found on the path.", "values": [{"quantity": "barrier", "definition": "The energy of the saddle less that of the path's start.", "eV": {"r²SCAN+rVV10": 3.47, "HSE06-D3(BJ)": 3.51, "rev-vdW-DF2": 3.29, "RPBE": 3.26, "ωB97M-V": 3.61}, "agreement": "The slab's 4 methods with dispersion span 0.32 eV, or 9% of r²SCAN+rVV10's value.", "zero_point_term_to_add_eV": {"r²SCAN+rVV10": -0.15}}, {"quantity": "reverse barrier", "definition": "The energy of the saddle less that of the path's end.", "eV": {"r²SCAN+rVV10": 1.04, "HSE06-D3(BJ)": 1.06, "rev-vdW-DF2": 1.05, "RPBE": 1.2, "ωB97M-V": 1.1}, "agreement": "The slab's 4 methods with dispersion span 0.06 eV, or 6% of r²SCAN+rVV10's value.", "zero_point_term_to_add_eV": {"r²SCAN+rVV10": 0.07}}, {"quantity": "reaction energy", "definition": "The energy of the products apart less that of the surface before the step. It's negative where the step releases energy. The surface after was relaxed from this path's end, and may not be in its lowest form.", "eV": {"r²SCAN+rVV10": 2.44, "HSE06-D3(BJ)": 2.47, "rev-vdW-DF2": 2.26, "RPBE": 2.02, "ωB97M-V": 2.53}, "agreement": "The slab's 4 methods with dispersion agree on the sign, and span 0.27 eV, or 11% of r²SCAN+rVV10's value. RPBE, without dispersion, has the same sign as r²SCAN+rVV10.", "zero_point_term_to_add_eV": {"r²SCAN+rVV10": -0.25}}, {"quantity": "reaction energy before anything leaves", "definition": "The energy of the path's end less that of the surface before the step.", "eV": {"r²SCAN+rVV10": 2.39, "HSE06-D3(BJ)": 2.4, "rev-vdW-DF2": 2.2, "RPBE": 2.05, "ωB97M-V": 2.46}, "agreement": "The slab's 4 methods with dispersion agree on the sign, and span 0.26 eV, or 11% of r²SCAN+rVV10's value. RPBE, without dispersion, has the same sign as r²SCAN+rVV10.", "zero_point_term_to_add_eV": {"r²SCAN+rVV10": -0.21}}, {"quantity": "desorption energy of what leaves", "definition": "The energy of the products apart less that of the path's end. It includes the surface's relaxation afterwards, and no barrier to it was searched for.", "eV": {"r²SCAN+rVV10": 0.05, "HSE06-D3(BJ)": 0.07, "rev-vdW-DF2": 0.06, "RPBE": -0.03, "ωB97M-V": 0.07}, "agreement": "The slab's 4 methods with dispersion agree on the sign, and span 0.02 eV.", "zero_point_term_to_add_eV": {"r²SCAN+rVV10": -0.04}}], "rate_constants": {"about": "log₁₀ of rates in s⁻¹ over one saddle at one site, by harmonic transition-state theory. Each takes its method's energies, and r²SCAN+rVV10's quantum vibrations of the atoms that the zero-point terms cover, with those under 50 cm⁻¹ raised to that. The spread is that of the methods with dispersion. It isn't the whole error, since tunnelling, other paths, anharmonic motion and the other atoms' entropy are left out. None is given where a barrier is too low for the theory, or from a molecule that the method binds by under 3kT. They haven't been checked against measurements, and aren't rates of growth or etching.", "tables": [{"of": "From the path's start over the saddle.", "rates": [{"celsius": 1100, "log10_per_second": {"r²SCAN+rVV10": 1.4, "HSE06-D3(BJ)": 1.2, "rev-vdW-DF2": 2.0, "RPBE": 2.1, "ωB97M-V": 0.8}, "spread_in_decades": 1.2}, {"celsius": 1350, "log10_per_second": {"r²SCAN+rVV10": 3.3, "HSE06-D3(BJ)": 3.2, "rev-vdW-DF2": 3.8, "RPBE": 3.9, "ωB97M-V": 2.8}, "spread_in_decades": 1.0}, {"celsius": 1600, "log10_per_second": {"r²SCAN+rVV10": 4.7, "HSE06-D3(BJ)": 4.6, "rev-vdW-DF2": 5.2, "RPBE": 5.3, "ωB97M-V": 4.3}, "spread_in_decades": 0.9}]}]}, "states": {"about": "All of these are r²SCAN+rVV10's, unless a key names another method. An atom's number is its place in the cell, and a bonded neighbour is any atom within about 1.3 times the sum of the covalent radii, which at a saddle can be a mere contact. Energies count from the surface before the step, with any arriving gas far away. An imaginary wavenumber is from DFT's curvature along a direction that the optimiser's model gave, so its size is a lower limit. Stiff vibrations are the harmonic ones above 1300 cm⁻¹, of the atoms around the reacting bonds alone. Bader's charges are left out where their basins were doubtful, and on a slab with covalent bonds between like atoms, where their signs can mislead. Löwdin's are on another scale, and are too positive by the electrons that their orbitals miss, as their mean shows. A slab's gap and edges are those of the whole thin slab at its k-points, surface states and underside included, so they aren't the material's own. Those points omit Γ, so they can overstate even the slab's gap, and serve only to compare states. Where a molecule has no bound empty level, its LUMO is a state of its box. The dipole is the whole cell's, and is positive where its positive end is on top.", "in_order": [{"state": "the surface before the step", "is": "a minimum", "energy_eV": 0.0, "lengths_Å": {"H226–H223": 3.87, "Si224–C31": 3.68, "Si224–H226": 1.48, "C31–H223": 1.1}, "stiff_vibrations_per_cm": [2174, 2178, 2182, 2230, 2236, 2241, 3016], "bonded_neighbours_Å": {"C31": "H223 1.10, Si16 1.87, Si15 1.87, Si47 1.88", "H223": "C31 1.10", "Si224": "H225 1.48, H227 1.48, H226 1.48, C30 1.91", "H226": "Si224 1.48"}, "loewdin_charges_e": {"C31": -0.94, "H223": 0.21, "Si224": 0.67, "H226": -0.08, "mean of all atoms": 0.04}, "gap_eV": {"r²SCAN+rVV10": 3.34, "HSE06-D3(BJ)": 3.96}, "band_edges_from_the_vacuum_eV": {"r²SCAN+rVV10": {"highest_filled": -5.98, "lowest_empty": -2.64}, "HSE06-D3(BJ)": {"highest_filled": -6.36, "lowest_empty": -2.4}}, "dipole_e_Å": -2.43}, {"state": "the path's start", "is": "a minimum", "energy_eV": -0.04, "lengths_Å": {"H226–H223": 2.29, "Si224–C31": 3.61, "Si224–H226": 1.49, "C31–H223": 1.1}, "stiff_vibrations_per_cm": [2169, 2178, 2186, 2203, 2208, 2292, 3025], "bonded_neighbours_Å": {"C31": "H223 1.10, Si16 1.87, Si15 1.88, Si47 1.88", "H223": "C31 1.10", "Si224": "H227 1.47, H225 1.49, H226 1.49, C30 1.91", "H226": "Si224 1.49"}, "loewdin_charges_e": {"C31": -0.94, "H223": 0.21, "Si224": 0.68, "H226": -0.1, "mean of all atoms": 0.04}, "gap_eV": {"r²SCAN+rVV10": 3.35, "HSE06-D3(BJ)": 3.98}, "dipole_e_Å": -2.43}, {"state": "the saddle", "is": "a saddle", "energy_eV": 3.42, "lengths_Å": {"H226–H223": 0.79, "Si224–C31": 3.14, "Si224–H226": 2.06, "C31–H223": 2.32}, "angles_deg": {"Si224–H226–H223": 76, "C31–H223–H226": 174, "H226–Si224–C31": 70, "H223–C31–Si224": 40}, "imaginary_wavenumber_per_cm": 541, "stiff_vibrations_per_cm": [2136, 2149, 2165, 2267, 2290, 3557], "bonded_neighbours_Å": {"C31": "Si15 1.80, Si47 1.83, Si16 1.84", "H223": "H226 0.79", "Si224": "H227 1.47, H225 1.47, C30 1.82", "H226": "H223 0.79"}, "loewdin_charges_e": {"C31": -1.07, "H223": 0.11, "Si224": 0.93, "H226": 0.06, "mean of all atoms": 0.04}, "gap_eV": {"r²SCAN+rVV10": 1.8, "HSE06-D3(BJ)": 2.37}, "dipole_e_Å": -2.2}, {"state": "the path's end", "is": "a minimum", "energy_eV": 2.39, "lengths_Å": {"H226–H223": 0.74, "Si224–C31": 1.98, "Si224–H226": 3.46, "C31–H223": 3.36}, "stiff_vibrations_per_cm": [2177, 2179, 2181, 2210, 2269, 4398], "bonded_neighbours_Å": {"C31": "Si15 1.90, Si16 1.91, Si47 1.93, Si224 1.98", "H223": "H226 0.74", "Si224": "H227 1.47, H225 1.48, C30 1.98, C31 1.98, Si15 2.36", "H226": "H223 0.74"}, "loewdin_charges_e": {"C31": -0.96, "H223": 0.01, "Si224": 0.79, "H226": 0.06, "mean of all atoms": 0.04}, "gap_eV": {"r²SCAN+rVV10": 3.32, "HSE06-D3(BJ)": 3.94}, "dipole_e_Å": -2.4, "other_bonds_since_the_reactants": "Si15–Si224 formed"}, {"state": "the surface after the step", "is": "a minimum", "lengths_Å": {"Si224–C31": 1.98}, "stiff_vibrations_per_cm": [2176, 2179, 2181, 2207, 2271], "bonded_neighbours_Å": {"C31": "Si15 1.90, Si16 1.91, Si47 1.93, Si224 1.98", "Si224": "H227 1.47, H225 1.49, C30 1.98, C31 1.98, Si15 2.36"}, "loewdin_charges_e": {"C31": -0.96, "Si224": 0.8, "mean of all atoms": 0.04}, "gap_eV": {"r²SCAN+rVV10": 3.32, "HSE06-D3(BJ)": 3.94}, "band_edges_from_the_vacuum_eV": {"r²SCAN+rVV10": {"highest_filled": -5.96, "lowest_empty": -2.64}, "HSE06-D3(BJ)": {"highest_filled": -6.34, "lowest_empty": -2.4}}, "dipole_e_Å": -2.41, "other_bonds_since_the_reactants": "Si15–Si224 formed"}, {"state": "the leaving gas", "is": "a molecule of H₂", "lengths_Å": {"H226–H223": 0.74}, "stiff_vibrations_per_cm": [4430], "bonded_neighbours_Å": {"H223": "H226 0.74", "H226": "H223 0.74"}, "loewdin_charges_e": {"H223": 0.04, "H226": 0.04, "mean of all atoms": 0.04}, "homo_lumo_gap_eV": {"r²SCAN+rVV10": 10.91, "HSE06-D3(BJ)": 11.48}}]}, "structures": {"about": "Positions in Å of the reacting groups and the atoms that hold them, with the vacuum along +z. The slab is periodic in its plane, so two bonded atoms may be printed a cell apart. The minima and saddles are r²SCAN+rVV10's.", "the path's start": "Si15 6.16 8.74 12.76; Si16 9.23 8.76 12.75; C30 4.62 9.70 12.21; C31 7.69 9.62 12.12; Si47 7.69 9.74 10.24; H223 7.69 10.63 12.54; Si224 4.71 11.16 13.44; H225 3.74 10.88 14.54; H226 6.07 11.21 14.05; H227 4.42 12.52 12.97", "the saddle": "Si15 6.24 8.69 12.71; Si16 9.17 8.83 12.75; C30 4.66 9.68 12.16; C31 7.65 9.65 12.13; Si47 7.68 9.75 10.30; H223 7.05 11.49 13.41; Si224 5.08 11.05 13.27; H225 5.13 10.65 14.69; H226 6.77 12.10 13.83; H227 4.61 12.44 13.17", "the path's end": "Si15 6.15 8.46 12.71; Si16 9.15 8.85 12.80; C30 4.77 9.67 12.22; C31 7.53 9.67 12.22; Si47 7.65 9.76 10.30; H223 9.09 11.72 14.37; Si224 6.15 10.78 13.12; H225 6.15 10.33 14.54; H226 8.80 12.26 14.78; H227 6.13 12.24 13.27"}, "run_times": ["relaxations with the learned potential PET-MAD and D3(BJ) (227 atoms): 103 s on 8 vCPUs (AMD EPYC).", "search for the step's paths with the learned potential PET-MAD and D3(BJ) (227 atoms): 3,907 s on 16 vCPUs (AMD EPYC).", "r²SCAN+rVV10 relaxation in our DFT code, with the learned potential PET-MAD choosing the steps, 2 runs (225 to 227 atoms): 88 to 101 s each on 16 vCPUs (AMD EPYC, Intel Xeon).", "r²SCAN+rVV10 single point in our DFT code, with a search for lower electronic states, 6 runs (225 to 227 atoms): 187 to 543 s each on 16 vCPUs (AMD EPYC, AMD EPYC 9755, Intel Xeon).", "r²SCAN+rVV10 search for saddles and their ends in our DFT code, with the learned potential PET-MAD choosing the steps (227 atoms): 1,716 s on 16 vCPUs (AMD EPYC).", "r²SCAN+rVV10 relaxation of a molecule in our DFT code, with the learned potential PET-MAD choosing the steps (2 atoms): 34 s on 8 vCPUs (AMD EPYC 9755).", "r²SCAN+rVV10 single point of a molecule in our DFT code, with a search for lower electronic states (2 atoms): 36 s on 8 vCPUs (AMD EPYC 9755).", "rev-vdW-DF2 single point of a molecule in our DFT code, with a search for lower electronic states (2 atoms): 19 s on 8 vCPUs (AMD EPYC 9755).", "RPBE single point of a molecule in our DFT code, with a search for lower electronic states (2 atoms): 9 s on 8 vCPUs (AMD EPYC 9755).", "HSE06-D3(BJ) single point of a molecule in our DFT code, with a search for lower electronic states (2 atoms): 20 s on 8 vCPUs (AMD EPYC 9755).", "ωB97M-V single point of a molecule in our DFT code, with a search for lower electronic states (2 atoms): 70 s on 8 vCPUs (AMD EPYC 9755).", "rev-vdW-DF2 single point in our DFT code, with a search for lower electronic states (227 atoms): 127 s on 16 vCPUs (AMD EPYC).", "RPBE single point in our DFT code, with a search for lower electronic states (227 atoms): 130 s on 16 vCPUs (AMD EPYC).", "HSE06-D3(BJ) single point in our DFT code, with a search for lower electronic states (227 atoms): 27 s on one H200.", "ωB97M-V single point in our DFT code, with a search for lower electronic states (227 atoms): 77 s on one H200.", "rev-vdW-DF2 single points on 4 structures in our DFT code, with a search for lower electronic states (227 atoms): 721 s on 16 vCPUs (Intel Xeon).", "RPBE single points on 4 structures in our DFT code, with a search for lower electronic states (227 atoms): 478 s on 16 vCPUs (Intel Xeon 6975P-C).", "HSE06-D3(BJ) single points on 4 structures in our DFT code, with a search for lower electronic states (227 atoms): 3,393 s on 16 vCPUs (AMD EPYC).", "a run of our DFT code that needed more memory (225 atoms): 1,104 s on 16 vCPUs (AMD EPYC).", "ωB97M-V single points on 4 structures in our DFT code, with a search for lower electronic states (227 atoms): 13,076 s on 32 vCPUs (Intel Xeon).", "r²SCAN+rVV10 force constants by finite differences in our DFT code, 5 runs (225 to 227 atoms): 1,480 to 3,250 s each on 16 vCPUs (AMD EPYC 9755, Intel Xeon).", "r²SCAN+rVV10 force constants by finite differences in our DFT code (2 atoms): 49 s on 8 vCPUs (AMD EPYC 9755)."]}